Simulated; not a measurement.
{"series": "Splitting the dimer of MMe2(NEtMe), in the gas", "what_changes": "the central atom, M", "about": "These values are gathered from the members' own records, and the series may have further members that aren't given here. A pair of members is compared in the methods that have both. The methods disagree on it if two put it in opposite orders, each by more than any stated margin, and it's otherwise too close to tell if one is within that margin. Signs are counted likewise. A percentage is null where the mean size is within the margin. Agreement between methods doesn't show that they're right.", "quantities": [{"quantity": "the reaction's enthalpy at 298 K, in kJ/mol", "methods_and_checks": ["Single points, in Gaussian bases, on PBE0-D3(BJ) structures, with shared vibrational and spin–orbit terms. CCSD(T) is in a triple-zeta basis, with MP2's correction to quadruple zeta. A member may never have been made. The check that follows covers only the members that are marked as within it. On 20 measured enthalpies of splitting dimers (halides of Li, Na, K, Al, Ga, In, Sn and Fe, and Al2Me6), ωB97M-V is off by a mean of 5 kJ/mol (3.1%), and passes the marks that were set beforehand."], "members": [{"member": "BMe2(NEtMe)", "note": "The dimer is bridged by 2 NEtMe.", "ωB97M-V": 40.0, "PBE0-D3(BJ)": 33.0, "r²SCAN-D4": 25.3, "ωB97M(2)": 41.3, "CCSD(T)": 45.7}, {"member": "AlMe2(NEtMe)", "note": "The dimer is bridged by 2 NEtMe.", "ωB97M-V": 234.0, "PBE0-D3(BJ)": 231.7, "r²SCAN-D4": 229.1, "ωB97M(2)": 229.2, "CCSD(T)": 231.8}, {"member": "GaMe2(NEtMe)", "note": "The dimer is bridged by 2 NEtMe.", "ωB97M-V": 190.8, "PBE0-D3(BJ)": 182.1, "r²SCAN-D4": 183.8, "ωB97M(2)": 192.1, "CCSD(T)": 196.6}, {"member": "InMe2(NEtMe)", "note": "The dimer is bridged by 2 NEtMe.", "ωB97M-V": 210.2, "PBE0-D3(BJ)": 197.5, "r²SCAN-D4": 200.0, "ωB97M(2)": 210.9, "CCSD(T)": 214.1}], "agreement": {"margin": 4.0, "all methods": {"on_each_member's_sign": {"agree": 4, "disagree": 0}, "on_each_pair's_order": {"agree": 6, "disagree": 0}}, "PBE0-D3(BJ) against ωB97M-V": {"on_each_member's_sign": {"agree": 4, "disagree": 0}, "on_each_pair's_order": {"agree": 6, "disagree": 0}, "mean_difference": -7.68, "mean_absolute_difference_as_percent_of_the_mean_size": 4.5, "mean_absolute_difference_in_changes_between_members_as_percent_of_their_mean_size": 5.5}, "r²SCAN-D4 against ωB97M-V": {"on_each_member's_sign": {"agree": 4, "disagree": 0}, "on_each_pair's_order": {"agree": 6, "disagree": 0}, "mean_difference": -9.2, "mean_absolute_difference_as_percent_of_the_mean_size": 5.5, "mean_absolute_difference_in_changes_between_members_as_percent_of_their_mean_size": 5.4}, "ωB97M(2) against ωB97M-V": {"on_each_member's_sign": {"agree": 4, "disagree": 0}, "on_each_pair's_order": {"agree": 6, "disagree": 0}, "mean_difference": -0.375, "mean_absolute_difference_as_percent_of_the_mean_size": 1.2, "mean_absolute_difference_in_changes_between_members_as_percent_of_their_mean_size": 3.1}, "CCSD(T) against ωB97M-V": {"on_each_member's_sign": {"agree": 4, "disagree": 0}, "on_each_pair's_order": {"agree": 6, "disagree": 0}, "mean_difference": 3.3, "mean_absolute_difference_as_percent_of_the_mean_size": 2.6, "mean_absolute_difference_in_changes_between_members_as_percent_of_their_mean_size": 4.3}}}]}